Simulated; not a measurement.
{"formula": "Sc2(SeO3)3", "space_group": "P6_3/m", "property": "spin–orbit splittings at the band edges", "method": {"name": "r²SCAN with spin–orbit coupling", "program": "dft", "known_error": "In our tests on 11 semiconductors with no atom heavier than tellurium, r²SCAN's split-off energies were typically 5% under the measured ones (in Carrier and Wei, arXiv:cond-mat/0403409), while its gaps are usually too narrow, and its spin splittings have had only one test against measurement (Sakano et al., arXiv:1205.3005)."}, "notes": ["The bands, and so the gap, were made self-consistent with spin–orbit coupling, with no atom moved.", "The crystal has an inversion, which with time reversal keeps every level twofold, so no band's spins are split.", "The remaining notes are on the crystal's structure and ground state.", "The gap in r²SCAN is typically 20 to 30% too narrow, by our tests."], "structure": {"cell": {"a": 8.187, "c": 7.671}, "sites": [["Sc", "4f", "1/3", "2/3", 0.0449], ["Se", "6h", 0.3018, 0.0319, 0.25], ["O", "6h", 0.1275, 0.509, 0.25], ["O", "12i", 0.1678, 0.7489, 0.5783]], "relaxed_in": "r²SCAN", "starting_structure": "a measured one from the Crystallography Open Database"}, "values": {"r²SCAN_gap_without_the_coupling_eV": 4.48, "r²SCAN_gap_with_the_coupling_eV": 4.48, "valence_top_at": "H", "conduction_bottom_at": "Γ", "valence_spin_splitting_meV": 0, "valence_spin_splitting_coefficient_α_eV_Å": 0, "conduction_spin_splitting_meV": 0, "conduction_spin_splitting_coefficient_α_eV_Å": 0}, "ground_state": {"method": "r²SCAN", "program": "dft", "energy_above_hull_meV_per_atom": 0, "magnetic_order": "none"}, "notes_on_the_results": {"notes": ["Without the coupling, neither edge is a threefold level that lies clear of the other bands, so no split-off energy is given."]}, "run_times": {"this_property": ["r²SCAN+SOC single point with band energies (28 atoms, 3×3×3 k-mesh, with a search for the band edges over many further k-points): 18 s on 16 vCPUs (AMD EPYC)."]}}